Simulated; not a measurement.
{"material": "amorphous SiO₂/largely crystalline HfO₂ with an oxide layer of Pr", "family": "dipole layers between amorphous silica and largely crystalline hafnia", "design": {"dopant": "Pr", "codopant": null, "share": 50}, "added_cations_1e14_per_cm2": {"Pr": 7.26}, "method": "Learned potentials made this structure. NEP89 quenched the two films, and PET-MAD relaxed them, and then, with every mass set to 25 u, melted the middle of the stack at 5000 K, held it at 3200 K for 4.5 ps, cooled it to 1400 K in 9 ps and then to 100 K, and relaxed it. r²SCAN in our DFT code at 500 eV (PAW, Γ point, dipole correction) then relaxed it for up to 12 steps, towards 0.12 eV/Å. Atoms tagged 0 stayed where the potentials put them, and those tagged 2 moved as one body. The undoped stacks' and crystalline oxides' values were calculated beforehand in our DFT code, with the same PAW files. A threshold shift is the vacuum step of a blank, which is the same stack with a layer of HfO₂, less this stack's. The learned potential is poor for open 4f shells, so it melted La in place of Pr, and only the DFT relaxation tells the two apart. There Pr is trivalent, with its 4f electrons held in the core, so their levels are left out of the gap.", "check_against_measurements": "This method missed its check: for six elements, differences between mean shifts were 0.32 V off, where 0.25 was allowed and predicting no change gives 0.44. That supports a large change's direction, and not its size. The other quantities are unchecked. No measured shift was compared for Pr.", "limits": "There is no silicon channel, gate metal or fixed charge, and the layer was put at the interface by hand. The potentials have no explicit long-range electrostatics. PET-MAD's energies favour large dipoles more than r²SCAN's do, so it probably exaggerates differences between layers. The slab's free faces can set its gap. The melt's height is fixed by an assumed volume for each oxide, which the added thickness mostly repeats.", "note": "This is one small glass. Its step scatters from glass to glass by 0.6 to 1.2 V, depending on the layer, so only the mean of many is a prediction. A state's shares are as our DFT code divides it among the atoms, and another division would give other shares.", "caution": "Some of these results are doubtful; see the notes after them.", "zero_of_the_shifts": "The blank only adds HfO₂ to HfO₂, which should shift nothing, yet its vacuum step lies 0.26 ± 0.05 V from that of the stack with no layer, for an unknown cause. So the zero of these shifts is unsure by about that much, and those from the blank were mostly more negative than the measured ones.", "threshold_shift_of_all_cells_V": {"mean": -0.682, "standard_error": 0.071, "cells": 128, "mean_from_the_stack_with_no_layer": -0.417}, "r2SCAN": {"vacuum_step_hafnia_less_silica_eV": -0.071, "slab_gap_eV": 3.092, "highest_filled_state_shares": {"O": 0.94, "Si": 0.0, "Hf": 0.04, "Pr": 0.02}, "lowest_empty_state_shares": {"O": 0.56, "Si": 0.44, "Hf": 0.0, "Pr": 0.0}, "threshold_shift_V": -1.1, "largest_force_left_eV_per_angstrom": 0.099, "dopants": {"Pr": {"effective_coordination_number": 5.47, "oxygen_bond_angstrom": 2.405, "share_of_its_oxygens_on_Si": 0.45, "share_of_its_oxygens_on_Hf": 0.55}}, "Si_O_Si_bridges": 42, "oxygens_on_one_Si": 11, "O_O_bonds": 0}, "structure_from_the_learned_potentials": {"cell_angstrom": [10.5, 10.5, 29.0], "elements": "O O O O O Si Si O O O O O O O Si O O Si O O O Si Si Si Si O O Si O O O Si O Si O O O O O O O Si O O O Si O Si O O Si Si O O Si O Si O O Si Si O O O Si O Si O O Si O Si Hf Hf Hf Hf Hf O O O O Hf O O Hf O Hf Hf Hf O O O O Hf O Hf O O O O O O O O O O O O O O O Hf Hf O Hf O Hf O O O Hf O Hf O O O O Hf O Hf O Hf Hf Hf O O O O O O O O O Hf O O O Pr O O Pr Pr O Pr O Pr O Pr O Pr O O O Pr", "tags": "11101111001111100001111010001011000001101101100001000001001011000110000121212121212221212211122211122221221121121221221211112211111121221221221111111111111111111111", "positions_angstrom": [[2.041, 10.245, 11.636], [2.506, 7.99, 10.528], [2.441, 4.662, 9.747], [6.349, 4.383, 5.554], [9.149, 8.422, 14.089], [2.462, 8.74, 12.088], [0.719, 3.184, 12.613], [6.195, 8.7, 14.162], [3.03, 7.819, 5.906], [0.044, 4.913, 8.285], [8.033, 0.255, 10.649], [8.457, 5.792, 10.714], [10.102, 9.961, 12.42], [4.097, 9.828, 15.299], [0.511, 0.316, 11.368], [4.617, 9.996, 6.075], [5.6, 1.878, 5.56], [1.66, 4.864, 8.341], [2.139, 3.711, 7.309], [10.055, 4.199, 12.043], [9.324, 8.572, 9.668], [6.031, 2.906, 11.442], [2.421, 8.408, 9.009], [7.954, 4.515, 5.818], [4.574, 8.542, 14.396], [3.749, 8.804, 8.255], [10.024, 2.492, 7.24], [2.183, 3.877, 5.688], [6.273, 2.619, 9.869], [4.959, 3.397, 7.634], [1.279, 8.097, 12.996], [8.822, 4.293, 10.982], [3.728, 3.622, 5.258], [8.817, 10.15, 5.954], [9.662, 0.844, 5.223], [1.021, 2.878, 5.092], [1.15, 9.013, 8.253], [5.817, 1.736, 12.465], [6.241, 6.62, 9.157], [2.187, 6.271, 7.746], [7.428, 3.742, 11.811], [3.251, 3.586, 10.716], [5.723, 0.973, 8.033], [6.936, 9.127, 8.819], [0.229, 0.196, 9.78], [6.803, 7.678, 8.105], [1.872, 5.429, 5.279], [10.202, 9.527, 8.737], [5.679, 7.827, 6.936], [0.335, 1.8, 11.877], [5.149, 3.364, 6.006], [10.038, 2.383, 5.612], [9.385, 9.998, 7.456], [8.171, 4.303, 7.434], [5.798, 0.552, 6.451], [3.716, 2.344, 9.709], [9.48, 3.697, 8.182], [8.848, 3.365, 5.072], [7.255, 8.435, 11.398], [4.233, 8.568, 6.741], [7.864, 9.258, 10.145], [9.134, 3.315, 9.707], [7.244, 10.468, 6.071], [8.555, 5.945, 5.302], [9.135, 7.288, 6.021], [2.239, 3.431, 11.975], [5.13, 2.286, 8.8], [8.223, 7.359, 7.38], [0.26, 7.228, 6.199], [1.817, 6.752, 6.234], [8.934, 8.699, 5.22], [0.084, 9.02, 13.715], [1.022, 1.348, 23.492], [5.343, 4.794, 19.808], [3.616, 3.099, 22.407], [7.848, 6.479, 18.419], [8.864, 6.598, 22.383], [4.193, 1.526, 17.941], [2.5, 4.847, 22.111], [6.729, 4.71, 18.163], [7.745, 4.849, 22.099], [2.671, 2.962, 18.174], [4.987, 3.103, 23.88], [7.429, 10.093, 23.917], [6.281, 1.347, 23.503], [1.081, 6.686, 19.916], [3.617, 6.6, 22.404], [8.001, 10.194, 18.379], [8.862, 10.098, 22.382], [2.173, 3.096, 23.928], [8.862, 3.165, 16.543], [4.053, 5.018, 18.269], [1.463, 4.754, 18.297], [6.282, 4.848, 23.5], [10.231, 3.098, 23.858], [1.026, 4.846, 23.494], [9.195, 10.088, 20.257], [9.343, 1.261, 18.31], [6.735, 5.89, 13.865], [5.026, 1.355, 21.921], [5.027, 8.349, 21.92], [7.43, 6.599, 23.914], [2.172, 6.599, 23.92], [1.074, 9.695, 19.204], [7.746, 8.348, 22.096], [10.273, 1.352, 21.902], [6.312, 9.827, 19.372], [9.109, 3.248, 20.18], [10.274, 8.352, 21.904], [8.923, 8.303, 18.294], [3.958, 10.18, 20.313], [6.283, 8.346, 23.498], [8.024, 3.147, 18.458], [7.43, 3.1, 23.916], [1.025, 8.35, 23.491], [3.835, 6.592, 20.338], [3.615, 10.102, 22.403], [4.986, 10.102, 23.875], [9.125, 5.85, 15.218], [2.171, 10.099, 23.924], [10.279, 8.272, 19.84], [3.785, 8.166, 18.228], [5.218, 1.394, 19.696], [9.347, 5.054, 18.222], [10.232, 6.6, 23.858], [4.986, 6.6, 23.88], [3.885, 3.07, 20.108], [4.94, 8.414, 19.836], [9.042, 6.555, 20.281], [2.605, 6.483, 18.612], [0.521, 3.23, 14.204], [0.065, 4.741, 19.824], [8.863, 3.099, 22.384], [0.322, 1.083, 19.622], [2.498, 1.351, 22.108], [10.274, 4.847, 21.906], [7.837, 10.292, 16.43], [2.501, 8.352, 22.11], [5.024, 4.853, 21.921], [1.171, 2.892, 19.834], [10.23, 10.104, 23.857], [7.745, 1.348, 22.105], [6.299, 6.76, 19.674], [7.69, 7.257, 14.908], [4.727, 4.041, 11.364], [6.788, 1.493, 18.185], [8.307, 1.538, 14.247], [2.325, 9.514, 16.951], [0.734, 9.818, 14.96], [2.801, 3.775, 16.324], [0.575, 5.071, 16.112], [9.886, 1.222, 15.83], [1.425, 1.385, 17.73], [7.452, 10.46, 12.832], [4.139, 7.131, 15.012], [6.369, 6.35, 11.381], [3.893, 8.619, 12.802], [4.843, 5.148, 16.004], [6.917, 7.014, 16.706], [8.021, 3.86, 14.388], [1.594, 7.183, 17.01], [6.004, 3.27, 15.447], [6.415, 3.074, 20.038], [5.799, 1.125, 16.014]]}, "structure_after_r2SCAN": {"cell_angstrom": [10.5, 10.5, 29.0], "elements": "O O O O O Si Si O O O O O O O Si O O Si O O O Si Si Si Si O O Si O O O Si O Si O O O O O O O Si O O O Si O Si O O Si Si O O Si O Si O O Si Si O O O Si O Si O O Si O Si Hf Hf Hf Hf Hf O O O O Hf O O Hf O Hf Hf Hf O O O O Hf O Hf O O O O O O O O O O O O O O O Hf Hf O Hf O Hf O O O Hf O Hf O O O O Hf O Hf O Hf Hf Hf O O O O O O O O O Hf O O O Pr O O Pr Pr O Pr O Pr O Pr O Pr O O O Pr", "tags": "11101111001111100001111010001011000001101101100001000001001011000110000121212121212221212211122211122221221121121221221211112211111121221221221111111111111111111111", "positions_angstrom": [[2.125, 10.174, 11.379], [2.503, 7.83, 10.445], [2.486, 4.672, 9.717], [6.349, 4.383, 5.554], [9.192, 8.506, 13.874], [2.51, 8.689, 11.924], [0.838, 3.225, 12.548], [6.254, 8.798, 13.992], [3.03, 7.819, 5.906], [0.044, 4.913, 8.285], [8.049, 0.258, 10.591], [8.566, 5.797, 10.646], [10.226, 10.077, 12.319], [4.147, 9.913, 15.033], [0.634, 0.365, 11.23], [4.617, 9.996, 6.075], [5.6, 1.878, 5.56], [1.66, 4.864, 8.341], [2.139, 3.711, 7.309], [10.104, 4.176, 12.015], [9.342, 8.57, 9.671], [6.1, 2.904, 11.423], [2.411, 8.334, 8.955], [7.954, 4.515, 5.818], [4.636, 8.602, 14.177], [3.749, 8.804, 8.255], [10.024, 2.492, 7.24], [2.183, 3.877, 5.688], [6.315, 2.619, 9.844], [4.959, 3.397, 7.634], [1.314, 8.101, 12.851], [8.882, 4.295, 10.945], [3.728, 3.622, 5.258], [8.817, 10.15, 5.954], [9.662, 0.844, 5.223], [1.021, 2.878, 5.092], [1.15, 9.013, 8.253], [5.922, 1.723, 12.44], [6.242, 6.581, 9.104], [2.187, 6.271, 7.746], [7.466, 3.8, 11.751], [3.326, 3.638, 10.708], [5.723, 0.973, 8.033], [6.938, 9.122, 8.809], [0.208, 0.271, 9.679], [6.803, 7.678, 8.105], [1.872, 5.429, 5.279], [10.202, 9.527, 8.737], [5.679, 7.827, 6.936], [0.638, 1.868, 11.706], [5.149, 3.364, 6.006], [10.038, 2.383, 5.612], [9.385, 9.998, 7.456], [8.171, 4.303, 7.434], [5.798, 0.552, 6.451], [3.75, 2.363, 9.727], [9.48, 3.697, 8.182], [8.848, 3.365, 5.072], [7.28, 8.421, 11.371], [4.233, 8.568, 6.741], [7.873, 9.255, 10.129], [9.167, 3.282, 9.698], [7.244, 10.468, 6.071], [8.555, 5.945, 5.302], [9.135, 7.288, 6.021], [2.355, 3.609, 12.005], [5.149, 2.29, 8.804], [8.223, 7.359, 7.38], [0.26, 7.228, 6.199], [1.817, 6.752, 6.234], [8.934, 8.699, 5.22], [0.158, 9.058, 13.566], [1.244, 1.369, 23.128], [5.554, 4.842, 19.444], [3.838, 3.119, 22.043], [8.058, 6.518, 18.106], [9.087, 6.619, 22.019], [4.364, 1.514, 17.58], [2.722, 4.868, 21.747], [6.978, 4.754, 17.836], [7.967, 4.87, 21.735], [2.844, 2.961, 17.827], [5.209, 3.123, 23.516], [7.651, 10.114, 23.553], [6.503, 1.368, 23.139], [1.299, 6.715, 19.603], [3.839, 6.621, 22.04], [8.195, 10.184, 17.957], [9.085, 10.119, 22.018], [2.396, 3.117, 23.564], [9.082, 3.264, 16.28], [4.286, 5.086, 17.893], [1.714, 4.773, 18.01], [6.504, 4.869, 23.136], [10.453, 3.119, 23.494], [1.248, 4.867, 23.13], [9.373, 10.104, 19.885], [9.518, 1.262, 17.934], [6.744, 5.925, 13.765], [5.248, 1.375, 21.557], [5.249, 8.369, 21.556], [7.652, 6.619, 23.55], [2.394, 6.62, 23.556], [1.277, 9.754, 18.9], [7.968, 8.368, 21.732], [10.496, 1.372, 21.538], [6.509, 9.798, 18.924], [9.338, 3.241, 19.824], [10.496, 8.373, 21.54], [9.16, 8.328, 17.908], [4.197, 10.209, 19.955], [6.505, 8.367, 23.134], [8.197, 3.143, 18.146], [7.652, 3.12, 23.552], [1.248, 8.37, 23.127], [4.052, 6.599, 19.975], [3.837, 10.122, 22.039], [5.208, 10.122, 23.511], [9.188, 5.964, 15.034], [2.393, 10.12, 23.56], [10.494, 8.296, 19.48], [3.95, 8.215, 17.896], [5.406, 1.412, 19.347], [9.608, 5.129, 17.898], [10.454, 6.62, 23.494], [5.208, 6.621, 23.516], [4.089, 3.088, 19.719], [5.154, 8.431, 19.47], [9.249, 6.602, 19.925], [2.809, 6.525, 18.278], [0.667, 3.251, 14.134], [0.295, 4.769, 19.49], [9.085, 3.12, 22.02], [0.47, 1.115, 19.291], [2.72, 1.372, 21.744], [10.496, 4.868, 21.542], [7.986, 10.359, 16.007], [2.723, 8.373, 21.746], [5.246, 4.874, 21.557], [1.374, 2.895, 19.478], [10.452, 10.125, 23.493], [7.967, 1.369, 21.741], [6.521, 6.777, 19.371], [7.747, 7.334, 14.731], [4.816, 4.065, 11.339], [6.969, 1.501, 17.854], [8.639, 1.693, 13.866], [2.438, 9.554, 16.688], [0.827, 9.822, 14.814], [2.954, 3.817, 15.996], [0.668, 5.14, 15.921], [10.118, 1.337, 15.549], [1.586, 1.408, 17.346], [7.629, 10.489, 12.8], [4.184, 7.202, 14.788], [6.462, 6.318, 11.328], [3.96, 8.624, 12.593], [4.922, 5.148, 15.641], [7.001, 7.187, 16.518], [8.143, 3.925, 14.242], [1.669, 7.234, 16.762], [6.153, 3.267, 15.196], [6.615, 3.104, 19.691], [5.863, 1.118, 15.75]]}, "notes_on_the_results": {"known_limit": "Where our DFT code holds a lanthanide's 4f shell in the core, it uses pslibrary's PAW files with an added f projector. That projector was set by agreement with VASP, so a repeat in VASP isn't wholly independent. "}, "run_times": ["melt and quench of 2 cells with the learned potential PET-MAD, 64 runs (164 atoms): 1,977 to 4,476 s each on 4 vCPUs (AMD EPYC, Intel Xeon).", "r²SCAN relaxation in our DFT code, 128 runs (164 atoms): 141 to 1,120 s each on 16 vCPUs (AMD EPYC, Intel Xeon).", "HSE06 single point in our DFT code, 4 runs (164 atoms): 504 to 854 s each on 16 vCPUs (AMD EPYC, Intel Xeon)."]}